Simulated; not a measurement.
{"material": "MoRh₃ on O-terminated diamond(111)", "family": "contacts to diamond", "design": {"semiconductor": "diamond", "face": "(111)", "contact": "MoRh3", "termination": "O"}, "name": "MoRh₃ on O-terminated diamond(111)", "semiconductor": "diamond", "semiconductor_face": "(111)", "contact": "MoRh3", "contact_structure": "relaxed from COD 1523677", "contact_space_group": "P6_3/mmc", "spin": "none, so any magnetic order is left out", "terminating_element": "O", "segregated_element": null, "method": "Periodic cells of alternating semiconductor and contact, each with two interfaces and its own orientation of the contact, which takes the strain. The learned potential PET-MAD chose each cell's endings and arrangement. Our DFT code then relaxed all but the semiconductor's middle in r²SCAN (PAW, 480 eV). A barrier joins r²SCAN's Fermi level to the bulk's HSE06 band edges through the electrostatic potential in that middle, with spin–orbit coupling in the valence edge. It and the interface energy are means of the cell's two interfaces. The interface energy is against the bulk semiconductor and the strained contact, whose strain energy is the learned potential's, at the chemical potentials given, which are in the middle of any range that is left free, and against the pure element for any added atoms. That with no reservoir has each cell at the potentials that favour it least, of those that the two crystals allow. A relaxation has settled once its forces are under 0.12 eV/Å and the next step promises under 0.03 eV, or once they are under 0.35 eV/Å and two steps have gained under 0.03 eV.", "check_against_measurements": {"summary": "This method failed its comparison with measurements on such contacts. Against published hole barriers of 38 contacts on bare or terminated diamond, it was 0.62 eV off (root mean square), and 0.31 eV too high on average. The difference between two contacts or terminations was 0.66 eV off, which ties with the 0.67 eV of predicting none. Compounds and interface energies are unchecked. That comparison came before terminated faces were made to keep their order, and a rerun of most of those cases was no better. The calculated gap is 5.30 eV, against a measured 5.47 (as quoted by Baumann and Nemanich, Journal of Applied Physics 83, 2072, 1998). So these values are this method's, and aren't known to be a real contact's.", "properties": {}}, "notes": ["with one cell, the barrier is that of the arrangement found, and another search could give a different one", "the interface energy includes the added atoms' binding, against their own gas or crystal, so it can be negative", "every interface is clean and at 0 K; the search lets the outer 3 to 4 Å of each crystal mix, which for a reactive metal can take up most or all of the contact, as that may be only 11 Å thick", "the search is short and can miss the lowest arrangement, and the barriers have no image lowering or band bending", "the k-mesh is shifted to leave out the zone's centre, so states at a band's very edge aren't sampled; a negative barrier means that the Fermi level lies in the band, and its size is rough", "VASP supplied the band edges' small steps from the k-mesh to the true extrema, and the spin–orbit shift", "each face has one terminating atom for each of its outer atoms, and the search favoured arrangements that keep that layer on it under the contact"], "electron_barrier_eV": 3.7, "hole_barrier_eV": 1.6, "hse06_band_gap_eV": 5.3, "interface_energy_J_per_m2": -2.02, "interface_energy_with_no_reservoir_J_per_m2": -1.89, "values_are": "means over the cells", "cells_without_a_result": 0, "barrier_standard_error_eV": 0.52, "barrier_standard_error_is": "from the 0.52 eV by which such a contact's cells usually scatter", "chemical_potentials_against_the_elements_eV": {"C": 0.0, "Mo": -0.52, "Rh": -0.17}, "cells": [{"contact_face": "(11-20)", "contact_strains_percent": [6.5, 0.6], "area_angstrom2": 43.9, "formula": "C160Mo12O16Rh32", "electron_barrier_eV": 3.7, "hole_barrier_eV": 1.6, "interface_energy_J_per_m2": -2.02, "k_mesh": [6, 4, 1], "largest_force_eV_per_angstrom": 0.268, "relaxation_settled": true, "thickest_mixed_layer_angstrom": 0.0, "contact_atoms": 44, "contact_atoms_over_3.6_angstrom_from_the_semiconductors": 36, "structure_from_the_learned_potential": {"lattice_angstrom": [[0.0, 4.361, 0.0], [-10.071, 0.0, 0.0], [1.253, 2.106, 37.779]], "species": ["Mo", "Mo", "Rh", "Rh", "Rh", "Rh", "Rh", "Rh", "Rh", "Rh", "Mo", "Mo", "O", "O", "O", "O", "O", "O", "O", "O", "C", "C", "C", "C", "C", "C", "C", "C", "C", "C", "C", "C", "C", "C", "C", "C", "C", "C", "C", "C", "C", "C", "C", "C", "C", "C", "C", "C", "C", "C", "C", "C", "C", "C", "C", "C", "C", "C", "C", "C", "C", "C", "C", "C", "C", "C", "C", "C", "C", "C", "C", "C", "C", "C", "C", "C", "C", "C", "C", "C", "C", "C", "C", "C", "C", "C", "C", "C", "C", "C", "C", "C", "C", "C", "C", "C", "C", "C", "C", "C", "C", "C", "C", "C", "C", "C", "C", "C", "C", "C", "C", "C", "C", "C", "C", "C", "C", "C", "C", "C", "C", "C", "C", "C", "C", "C", "C", "C", "C", "C", "C", "C", "C", "C", "C", "C", "C", "C", "C", "C", "C", "C", "C", "C", "C", "C", "C", "C", "C", "C", "C", "C", "C", "C", "C", "C", "C", "C", "C", "C", "C", "C", "C", "C", "C", "C", "C", "C", "C", "C", "C", "C", "C", "C", "C", "C", "C", "C", "C", "C", "O", "O", "O", "O", "O", "O", "O", "O", "Mo", "Mo", "Rh", "Rh", "Rh", "Rh", "Rh", "Rh", "Rh", "Rh", "Mo", "Mo", "Rh", "Rh", "Rh", "Rh", "Mo", "Rh", "Rh", "Mo", "Rh", "Rh", "Rh", "Rh", "Mo", "Rh", "Rh", "Mo", "Rh", "Rh", "Rh", "Rh"], "cartesian_positions_angstrom": [[-7.339, 1.488, -15.878], [-3.993, 3.666, -15.878], [-2.364, 1.496, -15.898], [-8.963, 3.677, -15.898], [-1.453, 3.688, -14.63], [-9.878, 1.508, -14.632], [-4.87, 1.462, -14.599], [-6.457, 3.643, -14.596], [-3.895, 3.679, -13.261], [-7.435, 1.499, -13.259], [-2.333, 1.498, -13.249], [-8.996, 3.678, -13.252], [-3.742, 2.112, -11.936], [-7.584, 4.29, -11.936], [-6.195, 2.246, -11.912], [-5.138, 0.066, -11.914], [-2.445, 0.004, -11.904], [-8.877, 2.186, -11.906], [-1.221, 2.216, -11.903], [-0.034, 0.03, -11.902], [-6.294, 2.177, -10.559], [-5.037, -0.006, -10.56], [-3.764, 2.178, -10.527], [-7.563, 4.36, -10.527], [-1.258, 2.181, -10.512], [-2.517, 0.007, -10.505], [-10.069, 4.358, -10.512], [-8.808, 2.189, -10.508], [-5.03, 2.899, -10.028], [-6.298, 0.722, -10.028], [-3.776, 0.727, -10.008], [-7.552, 2.91, -10.008], [-8.814, 0.732, -10.004], [-2.516, 2.91, -10.006], [-10.07, 2.904, -9.994], [-1.254, 0.728, -9.998], [-5.039, 2.9, -8.483], [-6.295, 0.72, -8.483], [-7.556, 2.904, -8.468], [-3.773, 0.724, -8.468], [-8.808, 0.737, -8.465], [-2.516, 2.913, -8.466], [-10.064, 2.907, -8.458], [-1.262, 0.73, -8.461], [-6.296, 3.631, -7.96], [-5.036, 1.447, -7.965], [-3.782, 3.628, -7.959], [-7.546, 1.45, -7.952], [-2.518, 1.461, -7.95], [-10.073, 1.452, -7.948], [-8.809, 3.644, -7.95], [-1.254, 3.635, -7.95], [-7.552, 1.459, -6.414], [-5.035, 1.447, -6.422], [-6.297, 3.63, -6.418], [-3.775, 3.635, -6.418], [-2.524, 1.454, -6.413], [-10.073, 1.456, -6.413], [-8.812, 3.634, -6.412], [-1.26, 3.631, -6.414], [-6.288, 2.178, -5.902], [-5.038, -0.006, -5.903], [-3.782, 2.182, -5.902], [-1.263, 2.177, -5.899], [-8.814, 2.18, -5.899], [-7.553, 0.004, -5.905], [-2.516, 4.361, -5.899], [-0.002, 4.362, -5.902], [-8.812, 2.18, -4.36], [-1.261, 2.18, -4.361], [-3.777, 2.181, -4.362], [-6.295, 2.179, -4.361], [-5.037, -0.002, -4.362], [-2.52, 4.364, -4.361], [-7.554, -0.0, -4.366], [-10.071, -0.0, -4.364], [-3.78, 0.728, -3.85], [-5.036, 2.905, -3.85], [-1.259, 0.725, -3.851], [-2.519, 2.91, -3.85], [-8.812, 0.724, -3.851], [-0.003, 2.909, -3.85], [-6.296, 0.725, -3.852], [-7.553, 2.908, -3.85], [-3.777, 0.727, -2.313], [-5.036, 2.907, -2.313], [-1.259, 0.727, -2.313], [-2.518, 2.907, -2.313], [-8.812, 0.727, -2.313], [0.0, 2.907, -2.313], [-6.294, 0.727, -2.313], [-7.553, 2.907, -2.313], [-2.518, 1.454, -1.799], [-3.777, 3.634, -1.799], [0.0, 1.454, -1.799], [-1.259, 3.634, -1.799], [-7.553, 1.454, -1.799], [-8.812, 3.634, -1.799], [-5.036, 1.454, -1.799], [-6.294, 3.634, -1.799], [-2.518, 1.454, -0.257], [-3.777, 3.634, -0.257], [0.0, 1.454, -0.257], [-1.259, 3.634, -0.257], [-7.553, 1.454, -0.257], [-8.812, 3.634, -0.257], [-5.036, 1.454, -0.257], [-6.294, 3.634, -0.257], [-1.259, 2.18, 0.257], [-2.518, 4.361, 0.257], [-8.812, 2.18, 0.257], [0.0, 4.361, 0.257], [-6.294, 2.18, 0.257], [-7.553, 4.361, 0.257], [-3.777, 2.18, 0.257], [-5.036, 4.361, 0.257], [-1.259, 2.18, 1.799], [-2.518, 4.361, 1.799], [-8.812, 2.18, 1.799], [0.0, 4.361, 1.799], [-6.294, 2.18, 1.799], [-7.553, 4.361, 1.799], [-3.777, 2.18, 1.799], [-5.036, 4.361, 1.799], [0.0, 2.907, 2.313], [-1.259, 0.727, 2.313], [-7.553, 2.907, 2.313], [-8.812, 0.727, 2.313], [-5.036, 2.907, 2.313], [-6.294, 0.727, 2.313], [-2.518, 2.907, 2.313], [-3.777, 0.727, 2.313], [-0.003, 2.908, 3.853], [-1.257, 0.732, 3.852], [-7.551, 2.909, 3.849], [-8.815, 0.722, 3.852], [-5.038, 2.903, 3.849], [-6.297, 0.73, 3.85], [-2.518, 2.913, 3.849], [-3.775, 0.731, 3.85], [-5.037, 1.452, 4.365], [-2.516, 1.46, 4.365], [-3.78, 3.637, 4.36], [-6.294, 3.636, 4.36], [-7.559, 1.455, 4.366], [-1.258, 3.639, 4.367], [-8.813, 3.629, 4.366], [-10.067, 1.455, 4.371], [-3.78, 3.635, 5.898], [-5.036, 1.453, 5.9], [-2.516, 1.45, 5.903], [-6.298, 3.632, 5.896], [-1.258, 3.638, 5.907], [-7.557, 1.453, 5.907], [-8.813, 3.634, 5.909], [-0.002, 1.453, 5.913], [-2.519, -0.004, 6.415], [-6.297, 2.178, 6.413], [-3.776, 2.18, 6.41], [-5.041, 4.359, 6.411], [-7.554, -0.001, 6.423], [-8.814, 2.182, 6.428], [-1.259, 2.183, 6.421], [-10.072, 0.001, 6.432], [-2.515, 4.359, 7.953], [-5.032, 0.002, 7.946], [-3.783, 2.178, 7.945], [-6.293, 2.176, 7.953], [-7.559, 0.0, 7.962], [-1.26, 2.19, 7.961], [-8.806, 2.187, 7.972], [-0.004, 0.004, 7.976], [-2.524, 2.901, 8.456], [-6.297, 0.718, 8.456], [-3.774, 0.724, 8.463], [-5.038, 2.908, 8.461], [-1.268, 0.737, 8.476], [-7.541, 2.909, 8.477], [-8.817, 0.735, 8.517], [-10.064, 2.912, 8.514], [-3.812, 0.694, 9.854], [-5.0, 2.874, 9.853], [-2.588, 2.904, 9.858], [-6.222, 0.727, 9.857], [-9.962, 2.843, 9.869], [-8.92, 0.656, 9.871], [-1.287, 0.803, 9.889], [-7.525, 2.978, 9.889], [-2.706, 1.413, 11.201], [-6.112, 3.592, 11.199], [-1.141, 3.587, 11.212], [-7.677, 1.408, 11.215], [-0.169, 1.446, 12.55], [-8.651, 3.626, 12.553], [-5.232, 1.398, 12.581], [-3.584, 3.578, 12.583], [-2.675, 1.408, 13.848], [-6.148, 3.589, 13.847], [-1.052, 3.597, 13.829], [-7.773, 1.416, 13.832], [-5.242, 1.41, 15.203], [-3.579, 3.591, 15.202], [-0.221, 1.414, 15.2], [-8.599, 3.595, 15.204], [-6.076, 3.595, 16.546], [-1.101, 3.596, 16.545], [-7.72, 1.416, 16.546], [-2.751, 1.414, 16.547], [-0.206, 1.416, 17.855], [-8.615, 3.596, 17.856], [-5.241, 1.415, 17.875], [-3.578, 3.596, 17.877], [-1.04, 3.598, 19.183], [-6.136, 3.596, 19.185], [-2.685, 1.415, 19.185], [-7.786, 1.418, 19.185], [-5.255, 1.417, 20.529], [-3.564, 3.597, 20.528], [-0.205, 1.42, 20.527], [-8.613, 3.6, 20.529]]}, "structure_relaxed_in_r2scan": {"lattice_angstrom": [[0.0, 4.361, 0.0], [-10.071, 0.0, 0.0], [1.257, 2.1, 37.83]], "species": ["Mo", "Mo", "Rh", "Rh", "Rh", "Rh", "Rh", "Rh", "Rh", "Rh", "Mo", "Mo", "O", "O", "O", "O", "O", "O", "O", "O", "C", "C", "C", "C", "C", "C", "C", "C", "C", "C", "C", "C", "C", "C", "C", "C", "C", "C", "C", "C", "C", "C", "C", "C", "C", "C", "C", "C", "C", "C", "C", "C", "C", "C", "C", "C", "C", "C", "C", "C", "C", "C", "C", "C", "C", "C", "C", "C", "C", "C", "C", "C", "C", "C", "C", "C", "C", "C", "C", "C", "C", "C", "C", "C", "C", "C", "C", "C", "C", "C", "C", "C", "C", "C", "C", "C", "C", "C", "C", "C", "C", "C", "C", "C", "C", "C", "C", "C", "C", "C", "C", "C", "C", "C", "C", "C", "C", "C", "C", "C", "C", "C", "C", "C", "C", "C", "C", "C", "C", "C", "C", "C", "C", "C", "C", "C", "C", "C", "C", "C", "C", "C", "C", "C", "C", "C", "C", "C", "C", "C", "C", "C", "C", "C", "C", "C", "C", "C", "C", "C", "C", "C", "C", "C", "C", "C", "C", "C", "C", "C", "C", "C", "C", "C", "C", "C", "C", "C", "C", "C", "O", "O", "O", "O", "O", "O", "O", "O", "Mo", "Mo", "Rh", "Rh", "Rh", "Rh", "Rh", "Rh", "Rh", "Rh", "Mo", "Mo", "Rh", "Rh", "Rh", "Rh", "Mo", "Rh", "Rh", "Mo", "Rh", "Rh", "Rh", "Rh", "Mo", "Rh", "Rh", "Mo", "Rh", "Rh", "Rh", "Rh"], "cartesian_positions_angstrom": [[-7.362, 1.485, -15.913], [-3.968, 3.666, -15.913], [-2.355, 1.494, -15.92], [-8.974, 3.674, -15.92], [-1.435, 3.694, -14.634], [-9.895, 1.513, -14.634], [-4.882, 1.449, -14.636], [-6.448, 3.63, -14.636], [-3.894, 3.7, -13.262], [-7.436, 1.519, -13.262], [-2.343, 1.49, -13.266], [-8.986, 3.67, -13.267], [-3.75, 2.122, -11.947], [-7.58, 4.301, -11.946], [-6.196, 2.254, -11.93], [-5.133, 0.073, -11.928], [-2.448, -0.004, -11.916], [-8.881, 2.177, -11.917], [-1.231, 2.209, -11.91], [-0.029, 0.028, -11.913], [-6.295, 2.178, -10.579], [-5.034, -0.003, -10.577], [-3.766, 2.178, -10.546], [-7.563, 4.358, -10.544], [-1.262, 2.18, -10.533], [-2.517, 0.009, -10.526], [-10.067, 4.359, -10.536], [-8.814, 2.188, -10.526], [-5.03, 2.904, -10.04], [-6.299, 0.725, -10.04], [-3.777, 0.726, -10.024], [-7.554, 2.905, -10.024], [-8.812, 0.729, -10.018], [-2.518, 2.911, -10.018], [-10.073, 2.909, -10.012], [-1.256, 0.728, -10.015], [-5.03, 2.909, -8.492], [-6.297, 0.72, -8.492], [-7.556, 2.909, -8.483], [-3.782, 0.729, -8.482], [-8.808, 0.727, -8.477], [-2.515, 2.905, -8.476], [-10.074, 2.908, -8.473], [-1.258, 0.732, -8.476], [-6.294, 3.629, -7.972], [-5.041, 1.456, -7.974], [-3.772, 3.635, -7.968], [-7.55, 1.454, -7.968], [-2.521, 1.451, -7.961], [-10.067, 1.454, -7.962], [-8.814, 3.634, -7.962], [-1.26, 3.64, -7.962], [-7.549, 1.453, -6.426], [-5.04, 1.45, -6.429], [-6.293, 3.637, -6.428], [-3.776, 3.632, -6.426], [-2.521, 1.456, -6.421], [-10.069, 1.457, -6.422], [-8.814, 3.634, -6.422], [-1.259, 3.632, -6.422], [-6.293, 2.184, -5.913], [-5.033, -0.003, -5.91], [-3.783, 2.179, -5.91], [-1.26, 2.179, -5.906], [-8.808, 2.18, -5.91], [-7.554, -0.0, -5.911], [-2.518, 4.361, -5.912], [-0.002, 4.364, -5.91], [-8.813, 2.181, -4.368], [-1.26, 2.182, -4.366], [-3.777, 2.179, -4.368], [-6.292, 2.18, -4.37], [-5.037, 0.001, -4.367], [-2.517, 4.362, -4.37], [-7.554, -0.003, -4.369], [-10.07, 0.001, -4.369], [-3.776, 0.726, -3.855], [-5.035, 2.908, -3.855], [-1.258, 0.728, -3.854], [-2.52, 2.909, -3.854], [-8.811, 0.727, -3.855], [-0.0, 2.909, -3.854], [-6.297, 0.727, -3.855], [-7.552, 2.904, -3.855], [-3.777, 0.727, -2.313], [-5.036, 2.907, -2.313], [-1.259, 0.727, -2.313], [-2.518, 2.907, -2.313], [-8.812, 0.727, -2.313], [0.0, 2.907, -2.313], [-6.294, 0.727, -2.313], [-7.553, 2.907, -2.313], [-2.518, 1.454, -1.799], [-3.777, 3.634, -1.799], [0.0, 1.454, -1.799], [-1.259, 3.634, -1.799], [-7.553, 1.454, -1.799], [-8.812, 3.634, -1.799], [-5.036, 1.454, -1.799], [-6.294, 3.634, -1.799], [-2.518, 1.454, -0.257], [-3.777, 3.634, -0.257], [0.0, 1.454, -0.257], [-1.259, 3.634, -0.257], [-7.553, 1.454, -0.257], [-8.812, 3.634, -0.257], [-5.036, 1.454, -0.257], [-6.294, 3.634, -0.257], [-1.259, 2.18, 0.257], [-2.518, 4.361, 0.257], [-8.812, 2.18, 0.257], [0.0, 4.361, 0.257], [-6.294, 2.18, 0.257], [-7.553, 4.361, 0.257], [-3.777, 2.18, 0.257], [-5.036, 4.361, 0.257], [-1.259, 2.18, 1.799], [-2.518, 4.361, 1.799], [-8.812, 2.18, 1.799], [0.0, 4.361, 1.799], [-6.294, 2.18, 1.799], [-7.553, 4.361, 1.799], [-3.777, 2.18, 1.799], [-5.036, 4.361, 1.799], [0.0, 2.907, 2.313], [-1.259, 0.727, 2.313], [-7.553, 2.907, 2.313], [-8.812, 0.727, 2.313], [-5.036, 2.907, 2.313], [-6.294, 0.727, 2.313], [-2.518, 2.907, 2.313], [-3.777, 0.727, 2.313], [-0.001, 2.906, 3.856], [-1.258, 0.727, 3.855], [-7.555, 2.905, 3.855], [-8.813, 0.726, 3.856], [-5.034, 2.908, 3.853], [-6.294, 0.726, 3.854], [-2.517, 2.909, 3.854], [-3.776, 0.73, 3.853], [-5.036, 1.454, 4.366], [-2.516, 1.455, 4.368], [-3.776, 3.637, 4.366], [-6.296, 3.632, 4.366], [-7.554, 1.451, 4.369], [-1.257, 3.634, 4.37], [-8.814, 3.633, 4.37], [-10.07, 1.453, 4.374], [-3.777, 3.636, 5.906], [-5.035, 1.453, 5.905], [-2.518, 1.455, 5.908], [-6.296, 3.633, 5.906], [-1.256, 3.633, 5.912], [-7.554, 1.451, 5.911], [-8.814, 3.634, 5.915], [0.001, 1.455, 5.918], [-2.515, -0.0, 6.419], [-6.295, 2.178, 6.419], [-3.778, 2.182, 6.42], [-5.037, 4.36, 6.419], [-7.554, -0.002, 6.426], [-8.808, 2.182, 6.434], [-1.259, 2.18, 6.428], [-10.073, 0.002, 6.435], [-2.515, 4.358, 7.96], [-5.034, 0.0, 7.958], [-3.779, 2.179, 7.958], [-6.295, 2.178, 7.961], [-7.554, -0.001, 7.967], [-1.259, 2.183, 7.969], [-8.806, 2.182, 7.982], [-0.005, 0.004, 7.983], [-2.52, 2.9, 8.471], [-6.295, 0.719, 8.47], [-3.771, 0.727, 8.478], [-5.04, 2.909, 8.478], [-1.269, 0.73, 8.49], [-7.542, 2.909, 8.491], [-8.81, 0.73, 8.521], [-10.07, 2.91, 8.52], [-3.804, 0.7, 9.855], [-5.008, 2.878, 9.855], [-2.586, 2.91, 9.861], [-6.225, 0.73, 9.861], [-9.975, 2.836, 9.871], [-8.908, 0.653, 9.872], [-1.285, 0.787, 9.892], [-7.527, 2.966, 9.892], [-2.692, 1.418, 11.211], [-6.12, 3.598, 11.211], [-1.142, 3.568, 11.206], [-7.67, 1.388, 11.207], [-0.154, 1.458, 12.58], [-8.66, 3.639, 12.58], [-5.212, 1.394, 12.578], [-3.601, 3.575, 12.578], [-2.68, 1.414, 13.865], [-6.134, 3.594, 13.864], [-1.068, 3.603, 13.858], [-7.745, 1.422, 13.858], [-5.24, 1.407, 15.234], [-3.574, 3.587, 15.234], [-0.2, 1.41, 15.22], [-8.613, 3.59, 15.22], [-6.068, 3.592, 16.567], [-1.103, 3.595, 16.556], [-7.711, 1.415, 16.557], [-2.746, 1.412, 16.567], [-0.195, 1.413, 17.876], [-8.619, 3.594, 17.876], [-5.231, 1.414, 17.897], [-3.583, 3.594, 17.897], [-1.033, 3.596, 19.207], [-6.139, 3.593, 19.217], [-2.676, 1.412, 19.217], [-7.781, 1.415, 19.207], [-5.236, 1.418, 20.554], [-3.578, 3.598, 20.554], [-0.205, 1.42, 20.54], [-8.61, 3.601, 20.54]]}}], "notes_on_the_results": {"notes": ["the search could add or remove atoms at the chemical potentials given, as if from a reservoir, and the interface energy includes what that gained; had the two crystals been their only source, with pure elements left over, the same cells would give −1.89 J/m², or less if those elements reacted in turn"]}, "run_times": ["structure search with the learned potential PET-MAD (220 atoms): 1,307 s on 16 vCPUs (AMD EPYC).", "r²SCAN relaxation in our DFT code (220 atoms): 857 s on 16 vCPUs (Intel Xeon).", "r²SCAN single point in our DFT code (220 atoms): 1,813 s on 16 vCPUs (Intel Xeon)."]}